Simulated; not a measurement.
{"material": "amorphous Zn₄₃In₃₃Ga₂₄ oxide", "nominal_atomic_percent": {"Ga": 10.5, "In": 14.44, "O": 56.24, "Zn": 18.82}, "how_its_cells_were_made": "The learned potential PET-MAD-S 1.6 cooled 6 melts of about 101 atoms (starting temperature 3100 to 3600 K) at 68 to 79 K/ps, with its pressure corrected to DFT's, to 45% of their starting temperature, and then to 300 K in a few ps. VASP, in r²SCAN+rVV10 without spin, then relaxed each glass's atoms and volume at 0 K. Springs kept the hot anions from pairing. So fast a quench leaves more disorder than a real glass has, and the composition may really crystallise or unmix.", "cells": 6, "density": {"method": "The volume that VASP's r²SCAN+rVV10 gave after the learned potential's quench.", "known_error": "It was 4% from the measured density (root mean square) in 45 oxide glasses and dense films.", "g_per_cm3": 6.01}, "thermal_conductivity": {"method": "Calculated by the harmonic theory of Allen and Feldman, in r²SCAN+rVV10 without spin, by our plane-wave PAW DFT code. That relaxed each cell's atoms again at its volume, to 0.003 eV/Å, and found its force constants by perturbation theory, at 500 eV and Γ. They were interpolated to 4×4×4 wavevectors, with the long-ranged forces of the Born charges. A mode's diffusivity sums its couplings to the others by the heat flux, and we gave that sum's delta function a Gaussian's standard deviation of 0.94 to 1 meV, which is four spacings of the lower half of the modes. The modes have Bose–Einstein statistics, and the structure is frozen at every temperature. Anharmonicity, the long free paths of sound waves, any electrons' heat and a film's interfaces are left out.", "known_error": "It usually reads low, and it failed its check on films. For about 55 bulk oxide glasses at room temperature, it gave a median 0.8 of the measured value, and 0.65 to 1.1 for eight in ten. About a quarter of those were measured as diffusivities, which we multiplied by our own heat capacities. For 19 oxide and nitride films the median was 0.8 too, but that range was 0.5 to 1.6, and it predicted the changes between one laboratory's films no better than assuming none. In–Zn and In–Ga–Zn oxides read 0.45 to 0.75, and no oxide of Hf or Zr could be checked. Other temperatures are nearly unchecked, and the cold values can be much lower still, as Si₃N₄'s was at 100 K.", "numerical_tests": "In tests on three to fourteen oxide cells each, other k-points, a higher cutoff or HSE06 moved the value at 300 K by under 2%. Twice the atoms moved Al₂O₃'s by 2%, and SiO₂'s by −1 ± 8%. VASP's force constants, with our own sum, agreed within 3% in two cells.", "at_300_k_w_per_m_k": 0.78, "its_standard_error_over_the_cells": 0.01, "by_cell_at_300_k_w_per_m_k": {"1": 0.798, "2": 0.835, "3": 0.764, "4": 0.754, "5": 0.788, "6": 0.743}, "thermal_diffusivity_at_300_k_mm2_per_s": 0.299, "by_temperature_w_per_m_k": {"100 K": 0.456, "150 K": 0.59, "200 K": 0.679, "250 K": 0.739, "300 K": 0.78, "400 K": 0.829, "500 K": 0.856, "600 K": 0.871}}, "minimum_thermal_conductivity": {"method": "Cahill and Pohl's formula, for comparison, with the speeds of sound from Voigt's averages of VASP's r²SCAN+rVV10 elastic constants. For those a learned potential proposed how the ions follow a strain.", "known_error": "For about 75 oxides and nitrides, the value at 300 K was a median 1.0 times the measured one, and 0.7 to 1.6 for eight in ten. Such cells' Young's moduli average about a fifth under the measured ones, so the speeds are probably a tenth low.", "longitudinal_and_transverse_speeds_km_per_s": [4.96, 2.51], "at_300_k_w_per_m_k": 0.92, "at_high_temperature_w_per_m_k": 1.0}, "thermodynamics": {"method": "Our harmonic sums over the same r²SCAN+rVV10 modes of our DFT code, at constant volume.", "known_error": "They weren't checked against measurements. They leave out anharmonicity, expansion, the glass transition and the configurational entropy.", "heat_capacity_j_per_g_k": {"100 K": 0.199, "150 K": 0.286, "200 K": 0.352, "250 K": 0.4, "300 K": 0.435, "400 K": 0.477, "500 K": 0.501, "600 K": 0.515}, "vibrational_entropy_at_300_k_j_per_k_and_mole_of_atoms": 22.2, "zero_point_energy_mev_per_atom": 61.6}, "vibrations": {"method": "Our sums over the same harmonic r²SCAN+rVV10 modes and Allen–Feldman diffusivities of our DFT code, with the cells pooled. A participation ratio is 1 where all atoms share a mode's energy equally.", "known_error": "They weren't checked against measurements. In four cells of various glasses, VASP's wavenumbers agreed within about 5 cm⁻¹ (root mean square). So small a cell describes the lowest band poorly, and overstates a localised mode's participation ratio.", "columns": ["per cent of the modes", "their mean diffusivity in mm²/s", "per cent of the conductivity at 300 K", "their mean participation ratio at Γ", "per cent of the infrared intensity at Γ, by the Born charges of every cell"], "by_wavenumber_per_cm": {"0 to 50": [1.9, 0.806, 6.4, 0.13, 0.2], "50 to 100": [9.8, 0.447, 18.3, 0.29, 1.2], "100 to 150": [12.9, 0.395, 21.1, 0.34, 2.3], "150 to 200": [10.1, 0.355, 14.5, 0.37, 3.9], "200 to 250": [8.4, 0.293, 9.5, 0.38, 4.5], "250 to 300": [7.2, 0.191, 5.1, 0.35, 5.9], "300 to 350": [6.5, 0.175, 4.0, 0.27, 10.4], "350 to 400": [6.1, 0.198, 4.0, 0.25, 15.5], "400 to 450": [6.0, 0.232, 4.2, 0.24, 17.8], "450 to 500": [6.5, 0.225, 4.1, 0.26, 13.1], "500 to 550": [6.2, 0.224, 3.6, 0.25, 8.6], "550 to 600": [6.1, 0.195, 2.8, 0.2, 5.9], "600 to 650": [5.2, 0.153, 1.7, 0.16, 4.4], "650 to 700": [3.9, 0.086, 0.6, 0.1, 2.9], "700 to 750": [2.1, 0.045, 0.2, 0.05, 1.7], "750 to 800": [0.9, 0.026, 0.0, 0.02, 1.1], "800 to 850": [0.3, 0.01, 0.0, 0.02, 0.4]}}, "dielectric_response": {"method": "Perturbation theory in r²SCAN+rVV10 by our DFT code, on a shifted 2×2×2 mesh, with the ions' part from the harmonic modes at Γ. One soft mode can dominate that part in a cell, so these are medians over every cell.", "known_error": "These weren't themselves checked against measurements. In 356 oxide cells both constants were a median 2% above those of a method in VASP, whose static constant erred by about 25% against measured oxides. That one was 1.6 to 1.8 times too high for five of nine films with much La or Zr, and only 0.4 to 0.6 of the four highest measured constants, those of Nb₂O₅, SrTa₂O₆, LaLuO₃ and a bismuth borate.", "electronic_dielectric_constant": 4.21, "static_dielectric_constant": 14.2, "mean_born_charges_e": {"Ga": 2.89, "In": 3.21, "O": -2.07, "Zn": 2.12}}, "run_times": ["r²SCAN+rVV10 relaxation, perturbation theory with a field and Allen–Feldman sums in our DFT code, 6 runs (98 to 103 atoms): 583 to 729 s each on 16 vCPUs (AMD EPYC)."]}